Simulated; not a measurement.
{"kind": "the pinning of a ferroelectric domain wall by a point defect", "material": "GaN", "phase": "wurtzite (P6₃mc), whose non-polar parent has flat hexagonal layers. That phase is assumed, and needn't be the stable one, nor switch in practice", "condition": "on its own relaxed lattice", "wall": "180° wall on (21-30), an IDB* with a kink every 2½ cells, whose step moves those kinks", "defect": "Zn in place of Ga, with a charge of −1", "site": "at (0.333, 0.667, 0) of the non-polar parent's cell", "method": "Plane-wave PAW DFT at 0 K, with no applied field and no zero-point energy, in our DFT code, whose builds are named with the runs below. The main method is r²SCAN+rVV10, on whose forces the structures were relaxed. The periodic cell has 216 sites and two walls, and is 28 Å long. Its vectors are held at the clean cell's, midway through a step. The defect repeats every 8.4 Å along the wall, one to 87 Å², and every energy is for that area. A uniform background balances its charge, with no correction. Its images make a charged sheet, whose field can attract a wall that is more polarisable than a domain. One wall was put at 8 places, 1.0 Å apart. At each, the defect began on its own site, wherever the switching had carried that, and its diffusion wasn't searched. Deep in a domain the defect lies 8.7 Å or more from either wall. Each time DFT relaxed it, the learned potential PET-MAD then relaxed 11 shaken copies, and DFT tried the lowest other forms that it found, and those from the wall's other places, if any. A wall's stated distance leaves out any slide or lean of under a fifth of a step. At its lowest place, the host's moves and any empty site count from a clean cell whose wall lies only about there, which can shift them by 0.1 Å or more. A climbing elastic band joins each place to the next. It began on the clean wall's path, and on another too where PET-MAD found a lower one from other orders of the moving rows. The values in r²SCAN, PBEsol, LDA and HSE06 are single points on the main method's structures, stretched to each one's own lattice, which tend to agree better than separate relaxations would. Our DFT code's energies are on a shifted 2×2×1 k-mesh, at a cutoff of 540 eV (510 in HSE06). Its search for lower electronic states was on for each of those points, which were closed shells, without spin.", "numerical_checks": "For 55 cases in AlN, GaN and ZnO, a cell of 1.5 or 2 times the area, with longer columns, changed 54 bindings by 0.012 eV on average (7% of their mean size, and 0.15 eV at most, though some under 0.04 eV rose by half or more), and one by 0.22 eV, or 46% (GaN's N vacancy with a charge of +3, which took another form in the wider cell). But the barrier through the defect, less the clean wall's, fell in 46 of the 47 that have one, on average by about 100% of its mean size, and in nine enough to change its sign. For three defects in PbTiO₃, at 2.25 times the area, those two changes were 27% and 87%. For six at HfO₂'s Pbca wall, at twice the area, they were 7% and 104%, and for a charged vacancy the second changed sign. At another of HfO₂'s (010) walls three bindings fell by 8 to 38%, most for a charged vacancy that had held the wall partway through a step. So barriers, and such bindings, hold only for the cell that is named. Other walls of fluorites, and the niobates, hadn't been compared so. In 16 cases VASP's bindings on the same structures differed by 4% on average. Three times as many shaken copies changed none of 15 defects in AlN, HfO₂ and PbTiO₃ by over 1 meV, but shakes can miss a lower form altogether. Only fluorites can have had such starts, and the method says if they did. ", "series": ["The 180° wall on (21-30), an IDB* with a kink every 2½ cells, whose step moves those kinks, in GaN, on its own relaxed lattice, with a defect at (0.333, 0.667, 0) of the non-polar parent's cell, in a supercell of 216 sites, changing the defect"], "lab_check": "No measured barrier or binding energy was found, nor any directly measured wall energy, so those are unchecked. The main method met five of six marks on walls' structure and gap, which were set beforehand. At GaN's (10-10) wall one domain's Ga layers lie 7.5 pm along c from the other's N layers, against a measured 8 ± 1 (7% less), and the wall expands by 4.7 pm, against 0 ± 4, which is the miss (1.7% of the planes' spacing; Labat et al., doi:10.1021/acsnano.5b03857). That plane is lower than (11-20), as is seen. The gap there is unchanged within 0.4%, where luminescence suggests a fall of 0.55% (arXiv:1607.04036). That met its mark only barely, so small changes of a gap shouldn't be trusted. In GaN with 31% Sc, the steps between facing columns are 2% larger for the metals, and 15% smaller for N, than those imaged in a film that its authors modelled at that share (arXiv:2312.08645).", "frame": "The wall lies in the xy plane, with the domain A above it and B below, and a step moves it upwards, so that B grows. From the non-polar parent, A's cations are shifted against its anions towards +x, and B's towards −x, and at a 90° wall both towards +z as well. A row is a line of atoms along x.", "meanings": "The binding energy is how far the lowest of the wall's places lies below the defect deep in the domain that it prefers. It's about zero or negative for a defect that repels the wall. The highest climb is the largest rise from any place to a later one as the wall passes, where steps beyond those calculated are taken to have the clean barrier.", "binding_energy_eV": {"r²SCAN+rVV10": 0.051, "r²SCAN": 0.048, "PBEsol": 0.043, "LDA": 0.046, "HSE06": 0.05}, "energy_deep_in_B_less_that_deep_in_A_eV": {"r²SCAN+rVV10": 0.0, "r²SCAN": 0.0, "PBEsol": 0.0, "LDA": 0.0, "HSE06": -0.001}, "clean_wall's_barrier_eV": {"r²SCAN+rVV10": 1.138, "r²SCAN": 1.135, "PBEsol": 1.095, "LDA": 1.146, "HSE06": 1.137}, "barrier_of_the_step_through_the_defect_upwards_and_downwards_eV": {"r²SCAN+rVV10": [1.068, 1.07], "r²SCAN": [1.071, 1.074], "PBEsol": [1.036, 1.039], "LDA": [1.082, 1.084], "HSE06": [1.077, 1.08]}, "highest_climb_to_pass_the_defect_upwards_and_downwards_eV": {"r²SCAN+rVV10": [1.292, 1.246], "r²SCAN": [1.289, 1.246], "PBEsol": [1.237, 1.198], "LDA": [1.286, 1.244], "HSE06": [1.299, 1.255]}, "agreement": "The methods agree on the sign of the defect's binding energy to the wall, and span 16% of the largest value. The methods agree on the sign of the barrier of the step through the defect, as the mean of its two directions, less the clean wall's, and span 17% of the largest value. The methods agree on the sign of the highest climb to pass the defect, in the harder direction, less the clean wall's barrier, and span 13% of the largest value.", "as_the_wall_passes": {"states": ["defect deep in A", "wall 3.5 Å below the defect", "top of band 1", "wall 2.4 Å below the defect", "top of band 2", "wall 1.4 Å below the defect", "top of band 3", "wall 0.3 Å below the defect", "top of band 4", "wall 0.7 Å above the defect", "top of band 5", "wall 1.7 Å above the defect", "top of band 6", "wall 2.8 Å above the defect", "top of band 7", "wall 3.8 Å above the defect", "defect deep in B"], "energies_eV": {"r²SCAN+rVV10": [0.0, -0.027, 1.113, 0.051, 1.176, -0.051, 1.086, 0.01, 1.078, 0.008, 1.241, 0.117, 1.215, 0.071, 1.143, -0.005, 0.0], "r²SCAN": [0.0, -0.027, 1.109, 0.05, 1.176, -0.048, 1.085, 0.013, 1.084, 0.011, 1.241, 0.115, 1.21, 0.07, 1.139, -0.006, 0.0], "PBEsol": [0.0, -0.024, 1.072, 0.047, 1.133, -0.043, 1.051, 0.014, 1.05, 0.011, 1.194, 0.108, 1.166, 0.065, 1.1, -0.004, 0.0], "LDA": [0.0, -0.025, 1.123, 0.048, 1.179, -0.046, 1.098, 0.012, 1.093, 0.01, 1.24, 0.11, 1.217, 0.067, 1.151, -0.004, 0.0], "HSE06": [0.0, -0.027, 1.11, 0.05, 1.181, -0.05, 1.086, 0.012, 1.089, 0.009, 1.249, 0.116, 1.215, 0.069, 1.142, -0.006, -0.001]}}, "in_r²SCAN+rVV10": {"clean_wall_energy_mJ_per_m2": 390, "single_domain": {"lattice_Å": {"a": 3.177, "c": 5.174}, "change_of_polarisation_as_the_wall_passes_by_Berry_phases_µC_per_cm2": 268.4}, "deep_in_A": {"Zn in place of Ga": {"distances_to_the_nearest_counter_ions_Å": [2.01, 2.02, 2.02, 2.02, 3.23], "Bader_charge": 1.12}, "furthest_move_of_a_host_atom": "N, by 0.08 Å"}, "deep_in_B": {"Zn in place of Ga": {"distances_to_the_nearest_counter_ions_Å": [2.01, 2.02, 2.02, 2.02, 3.23], "Bader_charge": 1.12}, "furthest_move_of_a_host_atom": "N, by 0.08 Å"}, "at_the_lowest_of_the_wall's_places": {"Zn in place of Ga": {"distances_to_the_nearest_counter_ions_Å": [1.98, 1.99, 2.02, 2.1, 3.19], "Bader_charge": 1.11}, "furthest_move_of_a_host_atom": "N, by 0.10 Å"}}, "from_the_last_filled_level_to_the_first_empty_one_on_the_k-mesh_deep_in_A_deep_in_B_and_at_the_lowest_place_eV": {"about": "The charged sheet bends the bands across this cell, which can narrow these by 1 eV or more, and in a squat cell its images can widen them. So they're neither the crystal's gap nor a lone defect's level.", "r²SCAN+rVV10": [2.93, 2.93, 2.84], "HSE06": [3.78, 3.78, 3.69], "with_the_walls_and_no_defect": {"r²SCAN+rVV10": 3.39, "HSE06": 4.23}}, "structure_in_r²SCAN+rVV10": {"about": "The atoms within 3.9 Å of the defect at the lowest of the wall's places, in Å from it.", "atoms": ["Zn 0.000 0.000 0.000", "N -0.624 1.854 0.313", "N -0.622 -1.262 1.401", "N -0.030 -0.624 -1.920", "N 2.097 -0.014 -0.044", "Ga 1.906 -0.622 -1.842", "Ga -2.529 -1.214 1.337", "Ga -2.528 1.784 0.290", "Ga 0.039 -0.622 3.064", "Ga 0.040 2.388 2.020", "Ga 0.037 -3.001 0.993", "Ga 2.625 -1.208 1.317", "Ga 2.626 1.768 0.278", "Ga 0.017 3.003 -1.051", "N -3.188 0.000 -0.005", "Ga -0.647 -2.368 -2.211", "Ga -0.670 0.590 -3.209", "N -0.594 1.185 3.425", "N 1.994 2.389 2.030", "N 1.993 -0.616 3.076", "N -0.581 -3.616 -0.729", "N 1.986 -3.014 0.997", "N 1.999 2.991 -1.075", "N -0.050 2.385 -2.911", "Ga -3.230 -0.620 -1.842"]}, "run_times": ["r²SCAN+rVV10 relaxation of the unit cell in our DFT code, with starts or steps proposed by the learned potential PET-MAD, and its Berry phases (4 atoms): 25 s on 8 vCPUs (AMD EPYC).", "r²SCAN+rVV10 relaxations and elastic bands of a clean wall in our DFT code, with starts or steps proposed by the learned potential PET-MAD (108 atoms): 1,706 s on 8 vCPUs (AMD EPYC).", "r²SCAN+rVV10 single points in our DFT code, with a search for lower electronic states (108 atoms): 219 s on 8 vCPUs (AMD EPYC).", "r²SCAN+rVV10 relaxations and elastic bands of the clean wall in the defect's cell, in our DFT code, with starts or steps proposed by the learned potential PET-MAD (216 atoms): 3,558 s on 32 vCPUs (AMD EPYC).", "r²SCAN+rVV10 relaxations of the defect with the wall at one place, in our DFT code, with starts or steps proposed by the learned potential PET-MAD, 10 runs (216 atoms): 200 to 509 s each on 16 vCPUs (AMD EPYC, Intel Xeon).", "r²SCAN+rVV10 relaxations in our DFT code, where the defect's forms at the wall's places differed, from each other's: 9 s on 16 vCPUs (AMD EPYC).", "r²SCAN+rVV10 elastic bands of one step of the wall, in our DFT code, with starts or steps proposed by the learned potential PET-MAD, 7 runs (216 atoms): 1,504 to 3,302 s each on 16 vCPUs (AMD EPYC, Intel Xeon).", "r²SCAN+rVV10 single points in our DFT code, with a search for lower electronic states, 2 runs (216 atoms): 608 to 1,794 s each on 16 vCPUs (AMD EPYC, Intel Xeon).", "r²SCAN relaxation of the unit cell in our DFT code, with starts or steps proposed by the learned potential PET-MAD, and its Berry phases (4 atoms): 25 s on 8 vCPUs (AMD EPYC).", "r²SCAN single points in our DFT code, with a search for lower electronic states, 2 runs (216 atoms): 405 to 644 s each on 16 vCPUs (AMD EPYC).", "PBEsol relaxation of the unit cell in our DFT code, with starts or steps proposed by the learned potential PET-MAD, and its Berry phases (4 atoms): 22 s on 8 vCPUs (AMD EPYC).", "PBEsol single points in our DFT code, with a search for lower electronic states, 2 runs (216 atoms): 394 to 664 s each on 16 vCPUs (AMD EPYC).", "LDA relaxation of the unit cell in our DFT code, with starts or steps proposed by the learned potential PET-MAD, and its Berry phases (4 atoms): 28 s on 8 vCPUs (AMD EPYC).", "LDA single points in our DFT code, with a search for lower electronic states, 2 runs (216 atoms): 319 to 568 s each on 16 vCPUs (AMD EPYC).", "HSE06 relaxation of the unit cell in our DFT code, with starts or steps proposed by the learned potential PET-MAD (4 atoms): 28 s on 8 vCPUs (AMD EPYC).", "HSE06 single points in our DFT code, with a search for lower electronic states (216 atoms): 190 s on one H200.", "HSE06 single points in our DFT code, with a search for lower electronic states (216 atoms): 387 s on one H100."]}